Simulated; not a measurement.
{"formula": "Ag2MgSnS4", "space_group": "I-4", "property": "vacancy", "of": {"defect": "S vacancy", "charge": 0}, "method": {"name": "r²SCAN supercell, relaxed in a fixed cell", "program": "dft", "known_error": "In 25 pure metals the vacancy's energy was 0.3 eV from the measured one on average and up to 1.1 eV off, and five vacancies other than O's in compounds with a gap were 0.2 to 1.1 eV too low; no alloy or metallic compound was checked, and of magnetic compounds only two oxides, whose O vacancies were 0.3 and 0.9 eV too high."}, "notes": ["It is in a supercell of 64 atoms that repeats every 11.7 Å.", "In the compound the chemical potential of S is at most its element's, and wherever it is lower, the vacancy costs less by as much.", "Only the neutral defect was calculated, though in a crystal with a gap a charged one may cost less.", "The values leave out spin–orbit coupling.", "The remaining notes are on the crystal's structure and ground state.", "r²SCAN puts Cu's and Ag's filled d levels too high, so such a compound's gap is typically 0.6 to 1.1 eV too narrow, and can close."], "values": {"formation_energy_with_its_atom_put_in_its_element_eV": 2.04, "the_same_with_no_atom_moved_eV": 2.88, "element_as": "orthorhombic S₈ (space group Fddd)", "change_of_net_moment_muB": 0.0}, "structure": {"cell": {"a": 5.84, "c": 11.214}, "sites": [["Ag", "2a", 0, 0, 0], ["Ag", "2c", 0, 0.5, 0.25], ["Mg", "2b", 0, 0, 0.5], ["Sn", "2d", 0, 0.5, 0.75], ["S", "8g", 0.2306, 0.254, 0.6254]], "relaxed_in": "r²SCAN", "starting_structure": "a calculated one from the Alexandria database"}, "ground_state": {"method": "r²SCAN", "program": "dft", "energy_above_hull_meV_per_atom": 5, "magnetic_order": "none"}, "notes_on_the_results": {"notes": ["Relaxing moves the nearest atoms: 1 Sn by 0.55 Å inwards; 1 Mg by under 0.01 Å; 2 Ag by 0.61 Å outwards on average. The distances that shorten by 0.4 Å or more, to under 3.6 Å, are 2 Ag–Ag from 4.05 to 3.54 Å and 1 Mg–Sn from 4.05 to 3.44 Å.", "The crystal's gap in r²SCAN is 1.26 eV, and the vacancy leaves no level deep in it, and no free electrons or holes. Its filled levels lie in the valence band or near it, so any electrons that it frees lie that low, which doesn't rule out a deep donor.", "A learned potential (PET-OMat) gave DFT its first guess. It also pushed the atoms around this vacancy to look for other minima, and the lowest that it reached in that way led DFT to the same energy as another starting structure. From the undistorted crystal, DFT reached the same energy."]}, "run_times": {"this_property": ["The learned potential PET-OMat, relaxations of a supercell with a vacancy (63 atoms, 1 defect position): 45 s on 16 vCPUs (AMD EPYC).", "r²SCAN relaxation in a fixed cell, 4 runs (9 k-points): from 42 s (64 atoms, 5 steps) to 78 s (63 atoms, 9 steps) on 16 vCPUs (AMD EPYC), summing to 4.3 min.", "r²SCAN single point, 8 runs (63 atoms): from 26 s (9 k-points) to 58 s (9 k-points, spin-polarised) on 16 vCPUs (AMD EPYC), summing to 6.5 min.", "r²SCAN single point, 2 runs (8 atoms): 10 s (128 k-points) and 10 s (72 k-points) on 4 vCPUs (AMD EPYC).", "Together these used 3.1 vCPU-hours.", "Its runs, timed or not, include those on the perfect crystal, but not any shared ones behind its element's energy."]}}